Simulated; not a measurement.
{"formula": "Li3Y2PuSe6", "space_group": "C2/m", "property": "effective masses", "method": {"name": "r²SCAN without spin–orbit coupling or phonons, as the bare bands' conductivity masses, averaged over each edge's carriers at 300 K", "program": "The DFT code and BoltzTraP2 26.3.1"}, "notes": ["A carrier's mass is the harmonic mean over directions.", "The distance to the next band is the least at one k-point, among the states within 0.1 eV of the edge.", "The masses are averaged over magnetic domains.", "The moments are held in their order, which a real crystal may have lost at 300 K. Another order, even of nearly the same energy, can halve or double a heavy mass.", "Values are capped at 50 mₑ. A heavier mass is only rough, and the interpolation's noise can make it far too light.", "In reality an actinide's 5f bands are much changed by spin–orbit coupling and by correlation, which are left out, so the figures for any edge that is made of them are only a rough guide.", "The remaining notes are on the crystal's structure and ground state.", "A partly filled 5f shell has several states in r²SCAN, and a calculation can end in one that is up to 0.1 eV per atom above the lowest, with another gap and another ranking of the magnetic orders.", "r²SCAN puts the filled 5f levels of plutonium too high and the empty ones too low, so the real gap may be much wider than r²SCAN's.", "With spin–orbit coupling a gap in r²SCAN is usually too narrow, so it needn't be nearer the real one than the gap without.", "r²SCAN can choose the wrong magnetic order, or give one to a crystal that really has none."], "caution": "Some of these results are doubtful; see the notes after them.", "structure": {"cell": {"a": 7.098, "b": 12.325, "c": 6.903, "beta": 110.11}, "sites": [["Li", "2a", 0, 0, 0], ["Li", "4g", 0, 0.3324, 0], ["Y", "4h", 0, 0.1666, 0.5], ["Pu", "2d", 0, 0.5, 0.5], ["Se", "4i", 0.2457, 0, 0.7533], ["Se", "8j", 0.2464, 0.1696, 0.2475]], "relaxed_in": "r²SCAN", "starting_structure": "a calculated one from the Alexandria database"}, "values": {"electron_mass_mₑ": 15, "electron_masses_by_direction_mₑ": {"at 2° from a": 8.7, "along b": 18, "at 2° from the normal to the ab plane": 40}, "electron_density_of_states_mass_mₑ": 13, "effective_density_of_conduction_states_at_300_K_per_cm3": 1.1e+21, "distance_to_the_next_conduction_band_of_its_spin_eV": 0.01, "hole_mass_mₑ": "over 50", "hole_masses_by_direction_mₑ": {"along b": "over 50", "at 6° from a": "over 50", "at 6° from the normal to the ab plane": "over 50"}, "hole_density_of_states_mass_mₑ": 20, "effective_density_of_valence_states_at_300_K_per_cm3": 2.2e+21, "distance_to_the_next_valence_band_of_its_spin_eV": 0.11}, "ground_state": {"method": "r²SCAN", "program": "dft", "energy_above_hull_meV_per_atom": 0, "magnetic_order": "antiferromagnetic"}, "notes_on_the_results": {"notes": ["Holes: 90 mₑ along b, 260 at 6° from a and 650 at 6° from the normal to the ab plane, with a harmonic mean of 180. Their density-of-states mass, with all bands and valleys, is 19.9 mₑ. At the edge's own wavevector, the next band of its spin lies 0.22 eV lower. Among the states within 0.1 eV of the edge, that vertical distance falls to about 0.11 eV.", "The gap of these bands, 0.98 eV, is well under HSE06's, 2.29, so their edges may be other states than the real ones, or have other shapes.", "The magnetic cell is twice as large as the crystal's primitive cell. That folds the bands, so the next band can be the same one, brought from another wavevector.", "The remaining notes are on the crystal's structure and ground state.", "The ground state's moments on plutonium are the spins alone, without the orbital moments that spin–orbit coupling brings. The real moments on plutonium, and their order, may be quite different, or they may vanish.", "The ground state's band edges weren't searched for again with spin–orbit coupling, so its gap with that may be too wide."], "on_the_method": {"known_error": "We have no test on magnets or on bands as narrow as its electrons' and holes', whose masses depend strongly on the functional, and whose real carriers often hop as small polarons."}}, "run_times": {"this_property": ["r²SCAN single point with band energies, 4 runs (24 atoms, 80 k-points, spin-polarised): from 13 min (bands at 55 k-points) to 21 min (bands at 320 k-points) on 16 vCPUs (Intel Xeon), summing to 70 min.", "BoltzTraP2, band interpolation and Boltzmann transport (24 atoms, 14 bands, 326 irreducible k-points): 5 s on 4 vCPUs (AMD EPYC).", "Together these used 19 vCPU-hours."]}}